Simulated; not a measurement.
{"formula": "AgH2F3", "space_group": "C2/c", "property": "refractive index and optical absorption", "method": {"name": "r²SCAN by independent particles, moved to HSE06's gap, without excitons, local fields, phonons or spin–orbit coupling", "program": "dft", "known_error": "In our tests on 54 crystals with direct gaps over 1.2 eV, it missed the refractive index measured below the gap by 3% on average, while Abbe numbers were about a quarter too high, and absorption near the edge was often only half the measured."}, "notes": ["The onsets rest on HSE06's gap, which is too narrow in such halides, and leave out excitons, which lower a real edge and so take back part of that error. In our tests on five, that gap lay from 1.5 eV under the measured edge of absorption to 0.3 above it.", "The remaining notes are on the crystal's structure and ground state.", "r²SCAN puts Cu's and Ag's filled d levels too high, so such a compound's gap is typically 1 to 2 eV too narrow, and can close."], "caution": "Some of these results are doubtful; see the notes after them.", "structure": {"cell": {"a": 8.124, "b": 5.991, "c": 5.574, "beta": 115.6}, "sites": [["Ag", "4e", 0, 0.1251, 0.25], ["H", "8f", 0.1335, 0.423, 0.8011], ["F", "4e", 0, 0.7198, 0.25], ["F", "8f", 0.2202, 0.4473, 0.3233]], "relaxed_in": "r²SCAN", "starting_structure": "a calculated one from the Alexandria database"}, "values": {"refractive_index_at_long_wavelengths": 1.53, "electronic_permittivity": 2.34, "refractive_index_at_589_nm": 1.54, "refractive_index_at_589_nm_by_polarisation": {"nearly perpendicular to the ab plane": 1.52, "at 3° from a": 1.55, "along b": 1.55}, "birefringence_at_long_wavelengths": 0.033, "birefringence_at_589_nm": 0.033, "abbe_number": 67, "onset_of_direct_absorption_at_1_per_μm_eV": 5.24, "onset_above_band_gap_eV": 0.92, "onset_of_direct_absorption_at_10_per_μm_eV": 7.5, "direct_absorption_at_589_nm_per_μm": 0, "efficiency_of_an_ideal_solar_cell_0.5_μm_thick_by_direct_absorption_percent": 0.0}, "ground_state": {"method": "r²SCAN", "program": "dft", "energy_above_hull_meV_per_atom": 15, "magnetic_order": "none"}, "notes_on_the_results": {"notes": ["Every transition is moved up by 1.58 eV, which makes the least direct gap 4.35 eV, as in HSE06. The band gap in HSE06 is 4.32 eV, and without phonons nothing is absorbed between the two.", "The transition across r²SCAN's least direct gap, at Γ, is forbidden or nearly so: its Kane energy 2|p|²/m is under 0.01 eV. The first transition at that point whose mean Kane energy is 1 eV or more lies 2.77 eV higher.", "Direct absorption that is under 1 per μm, but can still matter in a thick piece, begins at the least direct gap of 4.35 eV.", "Some polarisation reaches 1 per μm at 5.19 eV, and at 5.34 eV all of them do, a spread of 0.15 eV. The first polarisation lies along b and the last at 39° from c, 90° apart.", "Up to 11 eV, the mean ε₂, smoothed by 0.1 eV, has a peak of 1.8 at 10.6 eV.", "Spin–orbit coupling, which is left out, narrows the least direct gap by 0.09 eV, and may move the onsets by as much.", "The remaining notes are on the crystal's structure and ground state.", "The crystal's relaxation moved far from the starting structure."]}, "run_times": {"this_property": ["HSE06 single point with band energies (12 atoms, 80 k-points, bands at 3 k-points): 10 s on 16 vCPUs (AMD EPYC).", "r²SCAN single point with independent-particle optics (12 atoms, 144 k-points, 73 bands, k·p interpolation between the k-points): 38 s on 4 vCPUs (Intel Xeon).", "r²SCAN single point with independent-particle optics (12 atoms, 144 k-points, 1 k-point for the optics, 18 empty bands): 13 s on 4 vCPUs (Intel Xeon).", "Together these used 6.1 vCPU-minutes."]}}